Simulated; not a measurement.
{"formula": "HgCd3Te4", "space_group": "P-4m2", "property": "point defect", "of": {"defect": "Li on Hg's site"}, "method": {"name": "r²SCAN+rVV10 supercell at one k-point, searched from several starting structures in PBEsol, corrected for its size, and set against HSE06's band edges", "program": "VASP 6.6.1, with our DFT code for the band edges and the permittivity, and pydefect 0.10.1 for the correction", "known_error": "Twenty-four acceptors' levels were 0.26 eV from measured ones on average, and mostly too deep; formation energies were 0.5 eV off for Schottky and Frenkel pairs, nearly all in halides, and a like calculation of neutral oxygen vacancies was 0.8 eV off."}, "notes": ["Charges from +1 to −1 were calculated, in a supercell of 48 atoms whose images lie 10.3 Å apart. There, at one mean-value k-point, away from Γ, VASP relaxed eight defect structures with PBEsol, and then, with r²SCAN+rVV10, the best at each charge that the defect held. A relaxation stops, often at its first step in the second functional, once it is predicted to gain under 4 meV more in the first or 8 meV in the second, and that gain is counted. One that runs out of steps may have up to 50 meV left. The size correction (after Kumagai and Oba) uses a static permittivity of 12.3 to 13.4 by axis.", "The remaining notes are on the crystal's structure and ground state.", "The ground state's two gaps alone don't show whether spin–orbit coupling has inverted the bands.", "Without spin–orbit coupling, a narrow gap in r²SCAN+rVV10 of a compound of Sb, Te, Hg or Tl can be too wide as well as too narrow.", "With spin–orbit coupling a gap in r²SCAN+rVV10 is usually too narrow, unless the bands are inverted, so it needn't be nearer the real one than the gap without."], "caution": "Some of these results are doubtful; see the notes after them.", "structure": {"cell": {"a": 4.611, "c": 13.03}, "sites": [["Hg", "1a", 0, 0, 0], ["Cd", "1d", 0, 0, 0.5], ["Cd", "2f", 0.5, 0.5, 0.2501], ["Te", "2g", 0, 0.5, 0.1256], ["Te", "2g", 0, 0.5, 0.625]], "relaxed_in": "r²SCAN+rVV10", "starting_structure": "a calculated one from the Alexandria database"}, "values": {"host_band_gap_eV": 1.11, "stable_charges": [0, -1], "transition_levels": [{"charges": "0/-1", "above_valence_band_eV": 0.03, "below_conduction_band_eV": 1.08, "kind": "shallow acceptor"}], "formation_energy_with_fermi_level_at_valence_band_top_eV": {"+1": 0.92, "0": 0.72, "-1": 0.75}, "formation_energy_with_fermi_level_in_mid_gap_eV": 0.2, "growth_for_these_energies": {"favours_the_defect": "most", "chemical_potentials_from_elements_at_0_K_eV": {"Li": -1.77, "Hg": -0.32}, "in_equilibrium_with": ["elemental Te", "solid CdTe from the Materials Project", "solid Li₂Te from the Materials Project"]}}, "ground_state": {"method": "r²SCAN+rVV10", "program": "our DFT code", "energy_above_hull_meV_per_atom": 3, "magnetic_order": "none"}, "notes_on_the_results": {"notes": ["Aligned by the mean electrostatic potential, HSE06's valence-band top lies 0.22 eV below r²SCAN+rVV10's, and its conduction-band bottom 0.20 eV above r²SCAN+rVV10's, whose gap is 0.70 eV with the supercell's settings. These values leave out spin–orbit coupling, which narrows the ground state's gap by 0.25 eV. Unless it is said below, a deep level stays put while those edges move, so its depth changes by that edge's shift.", "The level (0/−1) is shallow: no deeper state of its hole was found by a search that began in PBEsol, and a hydrogen-like model with a calculated band mass of 0.4 free-electron masses binds it by roughly 0.032 eV. No positive state was found to be stable in the gap (though the crossing (+1/−1) lies only 0.08 eV inside the valence band).", "At a charge of −1, it has 4 Te at 2.73 Å, where Hg had 4 Te at 2.83 Å.", "At a charge of +1 it or the atoms near it can rearrange, but the best such structure that was found misses being stable by 0.20 eV where it comes nearest: it has 4 Te at 2.59 to 2.78 Å, where Hg had 4 Te at 2.83 Å, and lies 0.6 Å off the site, and 2 Te atoms have moved 0.9 Å towards the defect's site.", "These energies put the crystal 3 meV per atom above its competing phases of other formulas, which is within the functional's error, so it is taken as level with them, which narrows the chemical potentials' range or fixes them.", "With the Fermi level less than 0.36 eV below the conduction-band bottom its energy is below zero, so it would form until it had pushed the Fermi level back.", "Places off the site weren't searched at a charge of −1, and so small an ion may lie lower at one. Only the nearest neighbours are listed, so longer bonds may be left out."]}, "run_times": {"this_property": ["Our DFT code, r²SCAN single point, 2 runs (8 atoms): 8 s (32 k-points) and 12 s (128 k-points) on 4 vCPUs (AMD EPYC).", "Our DFT code, r²SCAN single point with band energies, 3 runs (8 atoms): from 11 s (100 k-points, bands at 3 k-points) to 29 s (100 k-points, bands at 63 k-points) on 4 vCPUs (AMD EPYC), summing to 52 s.", "Our DFT code, HSE06 single point (8 atoms, 50 k-points): 45 s on 16 vCPUs (AMD EPYC).", "Our DFT code, r²SCAN DFPT Γ-point phonons, permittivity and Born charges with their ground state (8 atoms, 128 k-points, further k-points of its own for the field's response): 83 s on 16 vCPUs (AMD EPYC).", "pydefect, finite-size charge corrections, 7 runs: 2 s each on 4 vCPUs, summing to 14 s.", "Its runs, timed or not, include those on the perfect crystal, and any on an element, but not those behind its hull of competing phases."]}}